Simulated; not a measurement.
{"formula": "Li4RhOsO6", "space_group": "C2", "property": "electric field gradients and quadrupole couplings", "method": {"name": "r²SCAN", "program": "dft", "known_error": "These runs use the DFT code's usual PAW data, as the ground state did."}, "notes": ["The gradients are for atoms at rest. Vzz is the tensor's principal value of largest size. A coupling is the size of eQVzz/h, for the isotope's tabulated quadrupole moment Q (Stone, IAEA, INDC(NDS)-0833, 2021). A site's number counts its element's sites in the structure's order.", "Spin–orbit coupling is left out, which can move the gradients at and beside Os. In our tests it moved some heavy elements' by next to nothing, and Bi's in Bi₂Se₃ by over half.", "We haven't compared a gradient at Os with measurement, so the known error doesn't cover it.", "The gradients are those of the magnetic state, whose order, uneven filling of the orbitals or slight distortion can give a site a gradient or an asymmetry that the structure's symmetry forbids. Where it makes a site's atoms differ, the largest is given. An NQR line leaves out the hyperfine field of that order, which would split it.", "The gradient at Os depends on how its open d shell is filled, which spin–orbit coupling, left out here, can change. In our tests on four salts of Fe with nearly degenerate d orbitals, the splittings were mostly 1.6 to 3 times too large.", "The remaining notes are on the crystal's structure and ground state.", "With spin–orbit coupling a gap in r²SCAN is usually too narrow, so it needn't be nearer the real one than the gap without.", "The magnetic orders were compared without spin–orbit coupling, which is strong on Os, and can change which is lowest.", "r²SCAN can choose the wrong magnetic order, or give one to a crystal that really has none."], "caution": "Some of these results are doubtful; see the notes after them.", "values": {"sites": {"Li1": {"Vzz_1e21_V_per_m2": 0.061, "asymmetry": 0.64, "isotope": "7Li", "quadrupole_coupling_size_MHz": 0.059, "highest_NQR_line_MHz": 0.032}, "Li2": {"Vzz_1e21_V_per_m2": 0.034, "asymmetry": 0.94, "isotope": "7Li", "quadrupole_coupling_size_MHz": 0.033, "highest_NQR_line_MHz": 0.019}, "Li3": {"Vzz_1e21_V_per_m2": -0.087, "asymmetry": 0.21, "isotope": "7Li", "quadrupole_coupling_size_MHz": 0.084, "highest_NQR_line_MHz": 0.042}, "Li4": {"Vzz_1e21_V_per_m2": -0.032, "asymmetry": 0.26, "isotope": "7Li", "quadrupole_coupling_size_MHz": 0.031, "highest_NQR_line_MHz": 0.016}, "Rh": {"Vzz_1e21_V_per_m2": -0.39, "asymmetry": 0.14}, "Os": {"Vzz_1e21_V_per_m2": -2.54, "asymmetry": 0.14, "Vzz_axis": "towards a neighbouring O", "isotope": "189Os", "quadrupole_coupling_size_MHz": 52.8, "highest_NQR_line_MHz": 26.5}, "O1": {"Vzz_1e21_V_per_m2": -7.36, "asymmetry": 0.47, "isotope": "17O", "quadrupole_coupling_size_MHz": 4.56, "highest_NQR_line_MHz": 1.32}, "O2": {"Vzz_1e21_V_per_m2": -7.26, "asymmetry": 0.59, "isotope": "17O", "quadrupole_coupling_size_MHz": 4.5, "highest_NQR_line_MHz": 1.27}, "O3": {"Vzz_1e21_V_per_m2": -7.37, "asymmetry": 0.51, "isotope": "17O", "quadrupole_coupling_size_MHz": 4.56, "highest_NQR_line_MHz": 1.31}}}, "structure": {"cell": {"a": 5.108, "b": 8.832, "c": 5.101, "beta": 109.56}, "sites": [["Li", "2a", 0, 0, 0], ["Li", "2a", 0, 0.3203, 0], ["Li", "2a", 0, 0.6681, 0], ["Li", "2b", 0, 0.1622, 0.5], ["Rh", "2b", 0, 0.8292, 0.5], ["Os", "2b", 0, 0.496, 0.5], ["O", "4c", 0.2337, 0.6568, 0.7377], ["O", "4c", 0.2407, 0.4925, 0.2669], ["O", "4c", 0.2431, 0.3385, 0.7355]], "relaxed_in": "r²SCAN", "starting_structure": "a calculated one from the Open Quantum Materials Database"}, "ground_state": {"method": "r²SCAN", "program": "dft", "energy_above_hull_meV_per_atom": 0, "magnetic_order": "antiferromagnetic"}, "notes_on_the_results": {"notes": ["By Löwdin's projections in the DFT code, Os's d orbitals hold 5.78 electrons, and dxy + dx²−y² − (dxz + dyz)/2 − dz² is 0.00, with z along the axis of Vzz. These counts move charge from anions to cations, so they compare only between sites with like neighbours, and to about 0.03 electron. A positive imbalance makes Vzz more positive, but uneven p orbitals, which aren't counted, often outweigh it.", "Where the asymmetry is near 1, Vzz's sign and axis say little.", "The remaining notes are on the crystal's structure and ground state.", "Without a U, the gap in r²SCAN of a compound with moments on an open d shell can be several times too narrow."]}, "run_times": {"this_property": ["r²SCAN single point with electric field gradients (24 atoms, 225 k-points, spin-polarised): 2.8 min on 4 vCPUs (Intel Xeon).", "r²SCAN single point (24 atoms, 225 k-points, spin-polarised): 18 s on 16 vCPUs (AMD EPYC).", "Together these used 16 vCPU-minutes."]}}